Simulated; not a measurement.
{"formula": "Y(SeO3)Cl", "space_group": "Pnma", "property": "orbital make-up of the electronic states", "method": {"name": "r²SCAN, with Löwdin's projections of the states", "program": "our DFT code", "known_error": "In our tests on 61 crystals, our DFT code and VASP agreed within 0.05 eV on a centre and 1 point on a share nine times in ten, but another choice of orbitals often changes a share by 10 to 60% of itself, and typically moves a centre by 0.1 eV, or by 0.3 for an early metal's d and 0.7 for a metal's p."}, "notes": ["Our DFT code projects the states on free atoms' orbitals, made orthogonal by Löwdin's method, and our own script averages over energy, so counts and shares are approximate.", "A shell's centre is the mean energy of the middle 80% of its filled states, over all its element's atoms, and its marks are the means around their 10% and 90% points. Its count includes its share of the bonds, so a formally empty shell has one too.", "What a shell has below the lowest energy that is counted, as in the 2s bands of N, O and F, is left out, so its count can be short.", "Energies are from the valence-band top, and states are counted down to −12 eV. A shell may have gaps between its marks, so its centre is a mean and needn't be a level. Weight in a distant band can pull a mark far out, and the centre too.", "The shares of the highest filled and the lowest empty state are means over any states that are degenerate with them. Those within 0.3 eV can differ, since a flatter band nearby can outweigh that state.", "The rest of the states lies in shells that aren't named, such as most elements' outer s, or in no orbital, as between the atoms. Most metals' empty p shells aren't projected on, so their neighbours' counts and shares take in part of that weight.", "The d shell of Y is wide enough to take in part of the neighbours' states, so its weight in the filled states can be too high.", "These states are calculated without spin–orbit coupling, which would split Se 4p.", "The remaining notes are on the crystal's structure and ground state.", "The gap in r²SCAN is typically 20 to 30% too narrow, by our tests."], "structure": {"cell": {"a": 7.295, "b": 6.941, "c": 8.801}, "sites": [["Y", "4c", 0.1045, 0.25, 0.0387], ["Se", "4c", 0.2116, 0.25, 0.6327], ["Cl", "4c", 0.4374, 0.25, 0.1844], ["O", "4c", 0.2512, 0.25, 0.8199], ["O", "8d", 0.1409, 0.573, 0.0693]], "relaxed_in": "r²SCAN", "starting_structure": "a calculated one from the Materials Project"}, "values": {"filled_shells": {"Y 4d": {"electrons_per_atom": 1.2, "centre_eV": -2.62, "lower_mark_eV": -5.8, "upper_mark_eV": -0.9}, "Se 4p": {"electrons_per_atom": 2.1, "centre_eV": -4.54, "lower_mark_eV": -5.7, "upper_mark_eV": -0.9}, "Cl 3p": {"electrons_per_atom": 5.5, "centre_eV": -1.15, "lower_mark_eV": -2.3, "upper_mark_eV": -0.4}, "O 2p": {"electrons_per_atom": 4.9, "centre_eV": -2.38, "lower_mark_eV": -5.6, "upper_mark_eV": -0.5}}, "shares_within_0.3_eV_of_the_valence_band_top_percent": {"O 2p": 54, "Cl 3p": 24, "Se 4p": 10, "Y 4d": 2, "the rest": 10}, "shares_within_0.3_eV_of_the_conduction_band_bottom_percent": {"Se 4p": 51, "O 2p": 17, "Y 4d": 15, "the rest": 15}, "shares_of_the_highest_filled_state_percent": {"O 2p": 60, "Cl 3p": 18, "Se 4p": 10, "Y 4d": 2, "the rest": 10}, "shares_of_the_lowest_empty_state_percent": {"Se 4p": 54, "O 2p": 17, "Y 4d": 12, "the rest": 17}}, "ground_state": {"method": "r²SCAN", "program": "our DFT code", "energy_above_hull_meV_per_atom": 0, "magnetic_order": "none"}, "run_times": {"this_property": ["Our DFT code, r²SCAN single point with density of states (24 atoms, 48 k-points, 448-point k-mesh for the density of states): 83 s on 16 vCPUs (Intel Xeon)."]}}